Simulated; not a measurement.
{"formula": "TiPtCuIn", "space_group": "F-43m", "property": "Bader charges", "method": {"name": "r²SCAN, with Bader's analysis of the density", "program": "our DFT code", "known_error": "In our tests on over 100 crystals, our DFT code's and VASP's mean charges of an element differed by 0.01 e in the median, and by about 0.3 e at most, in perchlorates, where our DFT code's match a calculation with all the electrons."}, "notes": ["A Bader charge is not an oxidation state: in a salt it's usually smaller, and in an alloy it also counts how the atoms share the space.", "Our own script averages the atoms' charges, and gives any maximum of the density on a bond between two like atoms of a non-metal or metalloid to those atoms.", "Electrons between the atoms, as in an electride, count as an atom's unless the density has a maximum there.", "The values leave out spin–orbit coupling."], "structure": {"cell": {"a": 6.324}, "sites": [["Ti", "4a", 0, 0, 0], ["Pt", "4c", 0.25, 0.25, 0.25], ["Cu", "4d", 0.75, 0.75, 0.75], ["In", "4b", 0.5, 0.5, 0.5]], "relaxed_in": "r²SCAN", "starting_structure": "a calculated one from the Open Quantum Materials Database"}, "values": {"mean_charges_e": {"Ti": 1.48, "Pt": -1.64, "Cu": -0.27, "In": 0.44}, "mean_basin_volumes_Å3": {"Ti": 10.3, "Pt": 22.9, "Cu": 14.1, "In": 16.0}}, "ground_state": {"method": "r²SCAN", "program": "our DFT code", "energy_above_hull_meV_per_atom": 27, "magnetic_order": "none"}, "run_times": {"this_property": ["Our DFT code, r²SCAN single point with Bader charges (4 atoms, 15×15×15 k-mesh): 15 s on 4 vCPUs (AMD EPYC)."]}}